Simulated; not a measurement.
{"formula": "Sr3Ga2Al4", "space_group": "P-6m2", "property": "electric field gradients and quadrupole couplings", "method": {"name": "r²SCAN", "program": "dft", "known_error": "In our tests on 74 crystals, none a known magnet or with a U, 83 quadrupole couplings lay typically 10% from the measured ones, but small ones can be far off, and in four salts with nearly degenerate d orbitals Fe's Mössbauer splittings were mostly 1.6 to 3 times too large."}, "notes": ["The gradients are for atoms at rest. Vzz is the tensor's principal value of largest size. A coupling is the size of eQVzz/h, for the isotope's tabulated quadrupole moment Q (Stone, IAEA, INDC(NDS)-0833, 2021). A site's number counts its element's sites in the structure's order.", "The gradients are those of the magnetic state, whose order, uneven filling of the orbitals or slight distortion can give a site a gradient or an asymmetry that the structure's symmetry forbids. Where it makes a site's atoms differ, the largest is given. An NQR line leaves out the hyperfine field of that order, which would split it."], "caution": "The crystal's structure or ground state is in some doubt; see the notes after the results.", "values": {"sites": {"Sr1": {"Vzz_1e21_V_per_m2": -0.44, "asymmetry": 0.0, "isotope": "87Sr", "quadrupole_coupling_size_MHz": 3.22, "highest_NQR_line_MHz": 0.536}, "Sr2": {"Vzz_1e21_V_per_m2": -0.69, "asymmetry": 0.0, "isotope": "87Sr", "quadrupole_coupling_size_MHz": 5.07, "highest_NQR_line_MHz": 0.845}, "Sr3": {"Vzz_1e21_V_per_m2": -0.69, "asymmetry": 0.0, "isotope": "87Sr", "quadrupole_coupling_size_MHz": 5.1, "highest_NQR_line_MHz": 0.851}, "Ga1": {"Vzz_1e21_V_per_m2": 4.43, "asymmetry": 0.0, "isotope": "69Ga", "quadrupole_coupling_size_MHz": 18.3, "highest_NQR_line_MHz": 9.16}, "Ga2": {"Vzz_1e21_V_per_m2": 4.55, "asymmetry": 0.0, "isotope": "69Ga", "quadrupole_coupling_size_MHz": 18.8, "highest_NQR_line_MHz": 9.4}, "Ga3": {"Vzz_1e21_V_per_m2": 6.3, "asymmetry": 0.0, "isotope": "69Ga", "quadrupole_coupling_size_MHz": 26.1, "highest_NQR_line_MHz": 13.0}, "Al1": {"Vzz_1e21_V_per_m2": 2.79, "asymmetry": 0.0, "Vzz_axis": "along c", "isotope": "27Al", "quadrupole_coupling_size_MHz": 9.91, "highest_NQR_line_MHz": 2.97}, "Al2": {"Vzz_1e21_V_per_m2": 2.47, "asymmetry": 0.0, "Vzz_axis": "along c", "isotope": "27Al", "quadrupole_coupling_size_MHz": 8.77, "highest_NQR_line_MHz": 2.63}, "Al3": {"Vzz_1e21_V_per_m2": 2.73, "asymmetry": 0.0, "Vzz_axis": "along c", "isotope": "27Al", "quadrupole_coupling_size_MHz": 9.67, "highest_NQR_line_MHz": 2.9}, "Al4": {"Vzz_1e21_V_per_m2": 2.56, "asymmetry": 0.0, "Vzz_axis": "along c", "isotope": "27Al", "quadrupole_coupling_size_MHz": 9.06, "highest_NQR_line_MHz": 2.72}, "Al5": {"Vzz_1e21_V_per_m2": 2.11, "asymmetry": 0.0, "Vzz_axis": "along c", "isotope": "27Al", "quadrupole_coupling_size_MHz": 7.47, "highest_NQR_line_MHz": 2.24}}}, "structure": {"cell": {"a": 4.459, "c": 28.496}, "sites": [["Sr", "2g", 0, 0, 0.0812], ["Sr", "2g", 0, 0, 0.2501], ["Sr", "2g", 0, 0, 0.4156], ["Ga", "1c", "1/3", "2/3", 0], ["Ga", "1e", "2/3", "1/3", 0], ["Ga", "2h", "1/3", "2/3", 0.3329], ["Al", "1d", "1/3", "2/3", 0.5], ["Al", "1f", "2/3", "1/3", 0.5], ["Al", "2h", "1/3", "2/3", 0.1655], ["Al", "2i", "2/3", "1/3", 0.1659], ["Al", "2i", "2/3", "1/3", 0.3328]], "relaxed_in": "r²SCAN", "starting_structure": "a calculated one from the Alexandria database"}, "ground_state": {"method": "r²SCAN", "program": "dft", "energy_above_hull_meV_per_atom": 20, "magnetic_order": "ferrimagnetic", "kind_of_order_is_decided_in_this_method": false}, "notes_on_the_results": {"notes": ["By Löwdin's projections, Al1's p orbital along the axis of Vzz holds 0.76 electrons, and the two across it 0.80 each on average; Al3's p orbital along the axis of Vzz holds 0.76 electrons, and the two across it 0.80 each on average; Al4's p orbital along the axis of Vzz holds 0.78 electrons, and the two across it 0.79 each on average. These counts move charge from anions to cations, so they compare only between sites with like neighbours, and to about 0.03 electron. In our tests an imbalance of under 0.2 electron followed the gradient poorly.", "At Sr1, Sr2, Sr3, Ga1, Ga2 and Ga3, a coarser mesh of k-points may change the gradient by up to a quarter, or by 0.04 × 10²¹ V/m² where it is small.", "The remaining notes are on the crystal's structure and ground state.", "The crystal's relaxation began in space group P3m1 with 18 atoms in the primitive cell, and ended within 0.03 Å of the higher symmetry of space group P-6m2.", "The magnetic order is undecided, since the lowest states are too close to rank with confidence. DFT often gives a metal weak moments that the real one lacks, so this one's may not be real."]}, "run_times": {"this_property": ["r²SCAN single point with electric field gradients, 2 runs (18 atoms, spin-polarised): 72 s (242 k-points) and 2.0 min (450 k-points) on 16 vCPUs.", "r²SCAN single point (18 atoms, 242 k-points, spin-polarised): 88 s on 16 vCPUs (Intel Xeon).", "Together these used 75 vCPU-minutes."]}}